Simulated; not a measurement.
{"formula": "RbPO2F2", "space_group": "Pnma", "property": "relaxed structure and formation energy", "method": {"name": "r²SCAN", "program": "dft", "known_error": "On oxides and halides in our tests, it missed measured formation enthalpies by 0.07 eV per atom and volumes by 1% on average. Its competing phases and elements may have used one too. Put on one zero, their energies agreed within 0.13 meV per atom in nine of ten, but about one magnetic run in fifty ended in another state."}, "notes": ["The hull is built from a list of measured and predicted phases of these elements, in the same method. Most of those were relaxed by a learned potential and then loosely by DFT, which in a few left the potential's cell as it was.", "A label such as F1 counts that element's sites, in the structure's order.", "The formation energy is relative to bcc Rb, black P (measured enthalpies usually start from red P or else from white P, which lies higher), O₂ molecules and F₂ molecules.", "Our list of phases has no other structure of this formula, so none was compared.", "The gap in r²SCAN is typically 20 to 30% too narrow, by our tests."], "values": {"formation_energy_eV_per_atom": -2.707, "energy_above_hull_meV_per_atom": 0, "cohesive_energy_eV_per_atom": 4.64, "band_gap_eV": 6.17, "gap_is_direct": false, "least_direct_gap_eV": 6.2, "density_g_per_cm3": 3.08, "volume_Å3_per_atom": 16.76, "magnetic_order": "none", "dimensions_of_bonding": 3, "is_polar": false, "nearest_neighbours_Å": {"P–O": 1.48, "P–F": 1.58, "Rb–O": 2.89}, "neighbours": {"Rb": "6 O (2 at 2.89, 2 at 2.99 and 2 at 3.11 Å) and 6 F at 3.03 to 3.44 Å", "P": "2 O at 1.48 Å and 2 F at 1.58 Å", "O": "1 P at 1.48 Å and 3 Rb (1 at 2.89, 1 at 2.99 and 1 at 3.11 Å)", "F1": "1 P at 1.58 Å and 4 Rb (1 at 3.27, 1 at 3.33 and 2 at 3.44 Å)", "F2": "1 P at 1.58 Å and 2 Rb at 3.03 and 3.38 Å"}, "shortest_distances_of_other_pairs_Å": {"Rb–P": 3.54}, "lowest_mixture_of_other_formulas": [{"formula": "RbPO3", "space_group": "P2_1/c", "share_of_atoms": 0.556, "formation_energy_eV_per_atom": -2.446, "structure_is_from": "the Materials Project"}, {"formula": "RbPF6", "space_group": "R-3", "share_of_atoms": 0.444, "formation_energy_eV_per_atom": -3.03, "structure_is_by_analogy": true}], "energy_above_that_mixture_meV_per_atom": -1}, "measured": ["Measured at an unlisted temperature: a = 8.165 Å, b = 6.464 Å and c = 7.786 Å (Granier et al., Acta Crystallographica B 31, 2506, 1975; COD 2106687). The relaxed volume is 2.1% smaller. In the measured cell, the relaxed fractional coordinates put every atom within 0.22 Å of its measured place.", "Measured: volume 17.12 Å³/atom (diffraction)."], "structure": {"cell": {"a": 7.932, "b": 6.562, "c": 7.727}, "sites": [["Rb", "4c", 0.1347, 0.25, 0.1415], ["P", "4c", 0.117, 0.25, 0.6836], ["O", "8d", 0.1165, 0.0529, 0.7757], ["F", "4c", 0.2677, 0.25, 0.5506], ["F", "4c", 0.4712, 0.25, 0.955]], "relaxed_in": "r²SCAN", "before_relaxation": {"source": "a measured one from the Crystallography Open Database", "space_group": "Pnma", "cell": {"a": 8.165, "b": 6.464, "c": 7.786}, "sites": [["Rb", "4c", 0.1416, 0.25, 0.1438], ["P", "4c", 0.1037, 0.25, 0.6856], ["O", "8d", 0.1059, 0.0524, 0.7768], ["F", "4c", 0.2422, 0.25, 0.5464], ["F", "4c", 0.4582, 0.25, 0.9436]]}}, "notes_on_the_results": {"notes": ["DFT reaches this structure both by itself and after a learned potential has taken the relaxation's first steps. No distortion of lower symmetry was looked for, except any that an order of spins or orbitals brings, so the crystal may be unstable against one.", "No moments survive from a start with parallel spins.", "The band gap is indirect, from the zone-boundary point k = (0.5, 0, 0.5) to Γ. The least direct gap lies at Γ. Here k is in the reciprocal axes of the conventional cell."]}, "run_times": {"relaxation_and_ground_state": ["r²SCAN single point, 2 runs (24 atoms, spin-polarised): 21 s (24 k-points) and 25 s (36 k-points) on 4 vCPUs (AMD EPYC).", "r²SCAN single point (24 atoms, 96 k-points): 8 s on 16 vCPUs (AMD EPYC).", "r²SCAN relaxation, 2 runs (24 atoms): 8 s (3×3×3 k-mesh, 6 steps) and 13 s (36 k-points, 8 steps) on 16 vCPUs (AMD EPYC).", "r²SCAN single point with band energies (24 atoms, 24 k-points, bands at 35 k-points): 9 s on 16 vCPUs (AMD EPYC).", "r²SCAN single point with band energies (24 atoms, 24 k-points, bands at 15 k-points): 18 s on 4 vCPUs (AMD EPYC).", "Together these used 14 vCPU-minutes."]}}